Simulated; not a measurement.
{"formula": "FeGeOSe", "space_group": "Pca2_1", "property": "effective masses", "method": {"name": "r²SCAN+rVV10 without spin–orbit coupling or phonons, as the bare bands' conductivity masses, averaged over each edge's carriers at 300 K", "program": "The DFT code and BoltzTraP2 26.3.1"}, "notes": ["The layers lie in the ac plane.", "A carrier's mass is the harmonic mean over directions.", "The distance to the next band is the least at one k-point, among the states within 0.1 eV of the edge.", "The moments are held in their order, which a real crystal may have lost at 300 K. Another order, even of nearly the same energy, can halve or double a heavy mass.", "Values are capped at 50 mₑ. A heavier mass is only rough, and the interpolation's noise can make it far too light.", "The remaining notes are on the crystal's structure and ground state.", "Without a U, the gap in r²SCAN+rVV10 of a compound with moments on an open d shell can be several times too narrow.", "r²SCAN+rVV10 can choose the wrong magnetic order, or give one to a crystal that really has none."], "caution": "Some of these results are doubtful; see the notes after them.", "values": {"electron_mass_mₑ": 4.2, "electron_masses_by_direction_mₑ": {"along c": 1.6, "along a": 12, "along b": 36}, "electron_mass_within_layers_mₑ": 2.9, "electron_density_of_states_mass_mₑ": 10, "effective_density_of_conduction_states_at_300_K_per_cm3": 8.2e+20, "distance_to_the_next_conduction_band_of_its_spin_eV": 0.0, "hole_mass_mₑ": 1.1, "hole_masses_by_direction_mₑ": {"along a": 0.54, "along c": 1.3, "along b": "over 50"}, "hole_mass_within_layers_mₑ": 0.76, "hole_density_of_states_mass_mₑ": 2.9, "effective_density_of_valence_states_at_300_K_per_cm3": 1.3e+20, "distance_to_the_next_valence_band_of_its_spin_eV": 0.0}, "structure": {"cell": {"a": 5.726, "b": 8.923, "c": 5.711}, "sites": [["Fe", "4a", 0.0874, 0.049, 0], ["Ge", "4a", -0.0034, 0.6829, 0.1286], ["O", "4a", 0.0878, 0.0997, 0.6708], ["Se", "4a", 0.0656, 0.7166, 0.6871]], "relaxed_in": "r²SCAN+rVV10", "starting_structure": "a calculated one from the Open Quantum Materials Database"}, "ground_state": {"method": "r²SCAN+rVV10", "program": "dft", "energy_above_hull_meV_per_atom": 224, "magnetic_order": "antiferromagnetic"}, "notes_on_the_results": {"notes": ["Holes: 0.54 mₑ along a, 1.29 along c and 55 along b, with a harmonic mean of 1.13. Within the layers the mass runs from 0.54 mₑ along a to 1.29 along c, with a harmonic mean of 0.76. Their density-of-states mass, with all bands and valleys, is 2.92 mₑ. At the edge's own wavevector, the next band of its spin lies 0.02 eV lower. Among the states within 0.1 eV of the edge, that vertical distance falls to zero.", "The gap of these bands, 0.87 eV, is well under HSE06's, 1.73, but HSE06 can overstate the gaps of such compounds, so either may be the nearer.", "The magnetic cell is twice as large as the crystal's primitive cell. That folds the bands, so the next band can be the same one, brought from another wavevector.", "The remaining notes are on the crystal's structure and ground state.", "The crystal's relaxation moved far from the starting structure."], "on_the_method": {"known_error": "We have no test on magnets or on bands as narrow as its electrons', whose masses depend strongly on the functional, and whose real carriers often hop as small polarons."}}, "run_times": {"this_property": ["r²SCAN+rVV10 single point with band energies, 7 runs (32 atoms, 80 k-points, spin-polarised): from 42 s (bands at 2 k-points) to 9.8 min (bands at 320 k-points) on 16 vCPUs (AMD EPYC), summing to 27 min.", "BoltzTraP2, band interpolation and Boltzmann transport (32 atoms, 32 bands, 524 irreducible k-points): 19 s on 4 vCPUs (AMD EPYC).", "Together these used 7.3 vCPU-hours."]}}